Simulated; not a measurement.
{"formula": "SiP2O7", "space_group": "P2_1/c", "property": "orbital make-up of the electronic states", "method": {"name": "r²SCAN, with Löwdin's projections of the states", "program": "our DFT code", "known_error": "In our tests on 61 crystals, our DFT code and VASP agreed within 0.05 eV on a centre and 1 point on a share nine times in ten, but another choice of orbitals often changes a share by 10 to 60% of itself, and typically moves a centre by 0.1 eV, or by 0.3 for an early metal's d and 0.7 for a metal's p."}, "notes": ["Our DFT code projects the states on free atoms' orbitals, made orthogonal by Löwdin's method, and our own script averages over energy, so counts and shares are approximate.", "A shell's centre is the mean energy of the middle 80% of its filled states, over all its element's atoms, and its marks are the means around their 10% and 90% points. Its count includes its share of the bonds, so a formally empty shell has one too.", "What a shell has below the lowest energy that is counted, as in the 2s bands of N, O and F, is left out, so its count can be short.", "Energies are from the valence-band top, and states are counted down to −12 eV. A shell may have gaps between its marks, so its centre is a mean and needn't be a level. Weight in a distant band can pull a mark far out, and the centre too.", "The shares of the highest filled and the lowest empty state are means over any states that are degenerate with them. Those within 0.3 eV can differ, since a flatter band nearby can outweigh that state.", "The remaining notes are on the crystal's structure and ground state.", "The gap in r²SCAN is typically 20 to 30% too narrow, by our tests."], "caution": "Some of these results are doubtful; see the notes after them.", "values": {"filled_shells": {"Si 3p": {"electrons_per_atom": 1.0, "centre_eV": -7.1, "lower_mark_eV": -9.2, "upper_mark_eV": -4.1}, "P 3p": {"electrons_per_atom": 1.1, "centre_eV": -5.95, "lower_mark_eV": -9.4, "upper_mark_eV": -2.2}, "O 2p": {"electrons_per_atom": 5.1, "centre_eV": -3.19, "lower_mark_eV": -8.1, "upper_mark_eV": -0.5}}, "shares_within_0.3_eV_of_the_valence_band_top_percent": {"O 2p": 98, "the rest": 2}, "shares_within_0.3_eV_of_the_conduction_band_bottom_percent": {"O 2p": 6, "P 3p": 2, "Si 3p": 2, "the rest": 90}, "shares_of_the_highest_filled_state_percent": {"O 2p": 99, "the rest": 1}, "shares_of_the_lowest_empty_state_percent": {"O 2p": 5, "P 3p": 1, "the rest": 93}}, "structure": {"cell": {"a": 4.743, "b": 6.336, "c": 14.761, "beta": 90.08}, "sites": [["Si", "4e", 0.2501, 0.0827, 0.1352], ["P", "4e", 0.2544, 0.1912, 0.9274], ["P", "4e", 0.2616, 0.6057, 0.8316], ["O", "4e", 0.048, 0.7415, 0.3685], ["O", "4e", 0.0506, 0.634, 0.5913], ["O", "4e", 0.1631, 0.0071, 0.2472], ["O", "4e", 0.2879, 0.0634, 0.4107], ["O", "4e", 0.339, 0.1678, 0.0253], ["O", "4e", 0.4509, 0.2049, 0.6796], ["O", "4e", 0.4552, 0.0821, 0.863]], "relaxed_in": "r²SCAN", "starting_structure": "a measured one from the Crystallography Open Database"}, "ground_state": {"method": "r²SCAN", "program": "our DFT code", "energy_above_hull_meV_per_atom": 0, "magnetic_order": "none"}, "notes_on_the_results": {"notes": ["The rest of the states lies in shells that aren't named, such as most elements' outer s, or in no orbital, as between the atoms. At the conduction-band bottom it is so large that the named shells are a poor description."]}, "run_times": {"this_property": ["Our DFT code, r²SCAN single point with density of states (40 atoms, 72 k-points, 432-point k-mesh for the density of states): 70 s on 16 vCPUs (AMD EPYC)."]}}